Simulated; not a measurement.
{"formula": "Rb3NbF8", "space_group": "P6_3mc", "property": "spin–orbit splittings at the band edges", "method": {"name": "r²SCAN with spin–orbit coupling", "program": "dft", "known_error": "In our tests on 11 semiconductors with no atom heavier than tellurium, r²SCAN's split-off energies were typically 5% under the measured ones (in Carrier and Wei, arXiv:cond-mat/0403409), while its gaps are usually too narrow, and its spin splittings have had only one test against measurement (Sakano et al., arXiv:1205.3005)."}, "notes": ["The bands, and so the gap, were made self-consistent with spin–orbit coupling, with no atom moved.", "Coordinates of k are in the reciprocal axes of the conventional cell.", "The remaining notes are on the crystal's structure and ground state.", "The gap of a halide in r²SCAN is typically 25 to 35% too narrow, by our tests."], "structure": {"cell": {"a": 8.542, "c": 6.551}, "sites": [["Rb", "6c", 0.1566, 0.8434, 0], ["Nb", "2b", "1/3", "2/3", 0.4961], ["F", "2a", 0, 0, 0.255], ["F", "2b", "1/3", "2/3", 0.7958], ["F", "6c", 0.2056, 0.7944, 0.5707], ["F", "6c", 0.4343, 0.5657, 0.2998]], "relaxed_in": "r²SCAN", "starting_structure": "a guess, made by putting other elements into another crystal's structure, and relaxing or resizing it with learned potentials"}, "values": {"r²SCAN_gap_without_the_coupling_eV": 3.57, "r²SCAN_gap_with_the_coupling_eV": 3.55, "valence_top_at": "Γ", "conduction_bottom_at": "near k = (0, 0, 0.33)", "valence_spin_splitting_meV": 0, "valence_spin_splitting_coefficient_α_eV_Å": "under 0.05", "conduction_spin_splitting_meV": 0}, "ground_state": {"method": "r²SCAN", "program": "dft", "energy_above_hull_meV_per_atom": 0, "magnetic_order": "none"}, "notes_on_the_results": {"notes": ["Without the coupling, neither edge is a threefold level that lies clear of the other bands, so no split-off energy is given.", "Spins at the valence edge: the band's two branches lie within 1 meV of each other. Near Γ they have no splitting that is linear in k, or one with a coefficient under 0.05 eV Å.", "Spins at the conduction edge: the band's two branches lie within 1 meV of each other. The edge lies 0.160 Å⁻¹ from A, where time reversal makes them meet, and 2.4 meV lower than the band there. That is more than the splitting, so the edge has been moved by something else, and no linear coefficient describes it."]}, "run_times": {"this_property": ["r²SCAN+SOC single point with band energies (24 atoms, 36 k-points, with a search for the band edges over many further k-points): 54 s on 16 vCPUs (AMD EPYC)."]}}